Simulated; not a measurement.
{"formula": "La2Bi", "space_group": "I4/mmm", "property": "surface energy and work function", "of": {"face": "(0 0 1)", "termination": "La, with Bi at 0.84 Å beneath it as cut"}, "method": {"name": "r²SCAN+rVV10 on a slab", "program": "dft", "known_error": "In our r²SCAN tests on four faces of Fe and Ni, work functions were 0.25 to 1.0 eV too low, and Fe's mean surface energy matched measurement; other magnets' are untested."}, "notes": ["Those differ slightly, which adds to the error of any difference between the runs, and can by itself fail a check.", "The slab was started in the crystal's magnetic order, and no other was tried at the face.", "The surface stress is rough: in our test on one face of a metal, it went from 0.8 to 1.9 N/m with the mesh and the thickness.", "The cut breaks 18.4 La–La (4.17 Å) and 9.2 La–Bi (3.40 Å) bonds per nm², for the two new faces together.", "The slab is bare and stoichiometric. A learned potential (PET-OMat) chose its cut and starting positions, from which r²SCAN+rVV10 relaxed it. A reconstruction may have been missed, and no other thickness was tried.", "The values leave out spin–orbit coupling."], "caution": "The crystal's structure or ground state is in some doubt; see the notes after the results.", "values": {"surface_energy_J_per_m2": 0.77, "work_function_eV": 2.44, "tensile_surface_stress_averaged_over_directions_N_per_m": 0.2, "outer_atoms_move_out_from_slab_middle_A": {"La": -0.24}}, "structure": {"cell": {"a": 4.661, "c": 18.698}, "sites": [["La", "4c", 0, 0.5, 0], ["La", "4e", 0, 0, 0.1815], ["Bi", "4e", 0, 0, 0.3636]], "relaxed_in": "r²SCAN+rVV10", "starting_structure": "a calculated one from the Materials Project", "slab": {"atoms": 12, "thickness_A": 18.7, "surface_cell": {"a": 4.66, "b": 4.66, "gamma": 90.0}}}, "ground_state": {"method": "r²SCAN+rVV10", "program": "dft", "energy_above_hull_meV_per_atom": 0, "magnetic_order": "ferromagnetic"}, "notes_on_the_results": {"notes": ["The remaining notes are on the crystal's structure and ground state.", "DFT often gives a metal weak moments that the real one lacks, so this one's may not be real."]}, "run_times": {"this_property": ["The learned potential PET-OMat, first guess at the structure, which DFT may not use (6 atoms): 12 s on 4 vCPUs (AMD EPYC).", "The learned potential PET-OMat, screening and relaxations of candidate slabs, 3 runs (at most 96 atoms): from 40 s (1 face) to 2.4 min (12 faces) on 16 vCPUs, summing to 3.8 min.", "r²SCAN+rVV10 relaxation in a fixed cell, 6 runs (spin-polarised, cell with vacuum): from 38 s (12 atoms, 64 k-points, 5 steps) to 18 min (48 atoms, 12 k-points, 10 steps) on 16 vCPUs (AMD EPYC), summing to 50 min.", "r²SCAN+rVV10 single point, 10 runs (spin-polarised): from 41 s (12 atoms, 144 k-points, cell with vacuum) to 9.2 min (18 atoms, 72 k-points, cell with vacuum) on 16 vCPUs (AMD EPYC), summing to 36 min.", "r²SCAN+rVV10 relaxation in a fixed cell (18 atoms, 32 k-points, spin-polarised, cell with vacuum, 6 steps): 40 min on 16 vCPUs (AMD EPYC).", "r²SCAN+rVV10 single point, with its SCF unconverged (18 atoms, 72 k-points, spin-polarised, cell with vacuum): 26 min on 16 vCPUs (AMD EPYC).", "r²SCAN+rVV10 single point (18 atoms, 72 k-points, spin-polarised, cell with vacuum): 35 min on 32 vCPUs (AMD EPYC).", "Together these used 60 vCPU-hours.", "These runs were for 6 cuts of its faces together."]}}